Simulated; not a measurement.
{"formula": "LiGdPdSn", "space_group": "F-43m", "property": "orbital make-up of the electronic states", "method": {"name": "r²SCAN, with Löwdin's projections of the states", "program": "our DFT code", "known_error": "In our tests on 61 crystals, our DFT code and VASP agreed within 0.05 eV on a centre and 1 point on a share nine times in ten, but another choice of orbitals often changes a share by 10 to 60% of itself, and typically moves a centre by 0.1 eV, or by 0.3 for an early metal's d and 0.7 for a metal's p."}, "notes": ["Our DFT code projects the states on free atoms' orbitals, made orthogonal by Löwdin's method, and our own script averages over energy, so counts and shares are approximate.", "A shell's centre is the mean energy of the middle 80% of its filled states, over all its element's atoms, and its marks are the means around their 10% and 90% points. Its count includes its share of the bonds, so a formally empty shell has one too.", "r²SCAN puts Gd's filled 4f states about 3 eV too high, and its empty ones too low.", "Energies are from the valence-band top, and states are counted down to −12 eV, or −17 for Gd 5d, Sn 5s and Sn 5p. A shell may have gaps between its marks, so its centre is a mean and needn't be a level. Weight in a distant band can pull a mark far out, and the centre too.", "The shares of the highest filled and the lowest empty state are means over any states that are degenerate with them. Those within 0.3 eV can differ, since a flatter band nearby can outweigh that state.", "The rest of the states lies in shells that aren't named, such as most elements' outer s, or in no orbital, as between the atoms. Most metals' empty p shells aren't projected on, so their neighbours' counts and shares take in part of that weight.", "The d shell of Gd is wide enough to take in part of the neighbours' states, so its weight in the filled states can be too high.", "These states are calculated without spin–orbit coupling, which would split Gd 4f and Sn 5p.", "The remaining notes are on the crystal's structure and ground state.", "In an intermetallic compound, boride, carbide or silicide of a transition metal, the gap in r²SCAN can be too wide as well as too narrow.", "r²SCAN can choose the wrong magnetic order, or give one to a crystal that really has none."], "values": {"filled_shells": {"Gd 5d": {"electrons_per_atom": 2.4, "centre_eV": -2.27, "lower_mark_eV": -5.9, "upper_mark_eV": -0.6}, "Gd 4f": {"electrons_per_atom": 7.0, "centre_eV": -5.4, "lower_mark_eV": -5.4, "upper_mark_eV": -5.4}, "Pd 4d": {"electrons_per_atom": 9.3, "centre_eV": -3.39, "lower_mark_eV": -4.2, "upper_mark_eV": -2.2}, "Sn 5s": {"electrons_per_atom": 1.3, "centre_eV": -7.78, "lower_mark_eV": -8.4, "upper_mark_eV": -4.3}, "Sn 5p": {"electrons_per_atom": 3.2, "centre_eV": -2.48, "lower_mark_eV": -4.4, "upper_mark_eV": -0.9}}, "shares_within_0.3_eV_of_the_valence_band_top_percent": {"Gd 5d": 68, "Sn 5p": 18, "Pd 4d": 5, "Gd 4f": 1, "Sn 5s": 1, "the rest": 7}, "shares_within_0.3_eV_of_the_conduction_band_bottom_percent": {"Gd 5d": 49, "Pd 4d": 20, "Sn 5p": 14, "Gd 4f": 3, "Sn 5s": 1, "the rest": 13}, "shares_of_the_highest_filled_state_percent": {"Gd 5d": 78, "Sn 5p": 12, "Gd 4f": 1, "Pd 4d": 1, "the rest": 8}, "shares_of_the_lowest_empty_state_percent": {"Gd 5d": 48, "Pd 4d": 24, "Sn 5p": 11, "Gd 4f": 2, "Sn 5s": 2, "the rest": 14}}, "structure": {"cell": {"a": 6.755}, "sites": [["Li", "4a", 0, 0, 0], ["Gd", "4c", 0.25, 0.25, 0.25], ["Pd", "4b", 0.5, 0.5, 0.5], ["Sn", "4d", 0.75, 0.75, 0.75]], "relaxed_in": "r²SCAN", "starting_structure": "a calculated one from the Open Quantum Materials Database"}, "ground_state": {"method": "r²SCAN", "program": "our DFT code", "energy_above_hull_meV_per_atom": 0, "magnetic_order": "antiferromagnetic"}, "run_times": {"this_property": ["Our DFT code, r²SCAN single point with density of states (8 atoms, 7×7×7 k-mesh, 14×14×14 k-mesh for the density of states, spin-polarised): 2.5 min on 16 vCPUs (Intel Xeon)."]}}